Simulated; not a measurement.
{"formula": "CsPbBr3", "space_group": "Pnma", "property": "band gap", "method": {"name": "HSE06, without phonons or spin–orbit coupling, but for the values that name the coupling", "program": "dft", "known_error": "In our tests on 56 compounds of Tl, Pb or Bi, HSE06 without spin–orbit coupling missed the measured gap by 0.5 eV on average, and was usually too wide."}, "notes": ["HSE06's band edges were sought on its k-mesh, at points where the ground state's bands lie at or near their edges, and where its own levels pointed to a narrower gap. So a place that symmetry doesn't fix is usually taken from those bands, and is only rough.", "The change that spin–orbit coupling makes to the gap is from HSE06 made self-consistent with it.", "If this is a halide perovskite, its gap with the coupling is far too narrow: in our tests by 0.5 eV with germanium, and in static cubic cells by 1.1 to 2.1 with tin and 1.5 with lead.", "Coordinates of k are in the reciprocal axes of the conventional cell."], "structure": {"cell": {"a": 9.678, "b": 4.562, "c": 16.691}, "sites": [["Cs", "4c", 0.088, 0.25, 0.171], ["Pb", "4c", 0.3379, 0.25, 0.9375], ["Br", "4c", 0.1969, 0.25, 0.7873], ["Br", "4c", 0.3373, 0.25, 0.5011], ["Br", "4c", 0.4684, 0.25, 0.1151]], "relaxed_in": "r²SCAN+rVV10", "starting_structure": "a calculated one from the Materials Project"}, "values": {"band_gap_eV": 3.71, "gap_type": "indirect", "valence_top_at": "near k = (0, 0.36, 0)", "conduction_bottom_at": "near k = (0.42, 0, 0)", "least_direct_gap_eV": 3.83, "least_direct_gap_at": "near k = (0.38, 0, 0)", "band_gap_with_spin_orbit_eV": 3.2, "least_direct_gap_with_spin_orbit_eV": 3.29}, "ground_state": {"method": "r²SCAN+rVV10", "program": "dft", "energy_above_hull_meV_per_atom": 0, "band_gap_eV": 3.24, "band_gap_with_spin_orbit_eV": 2.73, "magnetic_order": "none"}, "notes_on_the_results": {"notes": ["The remaining notes are on the crystal's structure and ground state.", "Another structure of this formula, a measured one (COD 4510745) in space group Pnma too but with its atoms arranged differently, lies 14 meV per atom above the crystal."]}, "run_times": {"this_property": ["HSE06 single point with band energies (20 atoms, 8 k-points, bands at 7 k-points): 29 s on 32 vCPUs (AMD EPYC).", "HSE06 single point with band energies (20 atoms, 6 k-points, bands at 4 k-points): 43 s on 16 vCPUs (AMD EPYC).", "HSE06+SOC single point with band energies (20 atoms, 6 k-points, bands at 4 k-points): 1.9 min on 32 vCPUs (AMD EPYC).", "Together these used 88 vCPU-minutes."]}}